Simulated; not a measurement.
{"formula": "SrAg2P4O12", "space_group": "P4/nbm", "property": "relaxed structure and formation energy", "method": {"name": "r²SCAN", "program": "dft", "known_error": "On oxides and halides in our tests, it missed measured formation enthalpies by 0.07 eV per atom and volumes by 1% on average. Its competing phases and elements may have used one too. Put on one zero, their energies agreed within 0.13 meV per atom in nine of ten, but about one magnetic run in fifty ended in another state."}, "notes": ["A learned potential took the relaxation's first steps, and DFT finished it. No distortion of lower symmetry was looked for, except any that an order of spins or orbitals brings, so the crystal may be unstable against one.", "The hull is built from a list of measured and predicted phases of these elements, in the same method. Most of those were relaxed by a learned potential and then loosely by DFT, which in a few left the potential's cell as it was.", "In our tests the cohesive energies of 22 transition metals missed by 0.4 eV per atom on average, and a compound carries its elements' errors in proportion.", "A label such as O1 counts that element's sites, in the structure's order.", "Our list of phases has no other structure of this formula, so none was compared.", "r²SCAN puts Cu's and Ag's filled d levels too high, so such a compound's gap is typically 0.8 to 1.5 eV too narrow, and can close."], "structure": {"origin_choice": 2, "cell": {"a": 9.918, "c": 5.122}, "sites": [["Ag", "4e", 0, 0, 0], ["Sr", "2a", 0.25, 0.25, 0], ["P", "8l", 0.5374, 0.25, 0.5], ["O", "8m", 0.1397, 0.8603, 0.3799], ["O", "16n", 0.0378, 0.1929, 0.2744]], "relaxed_in": "r²SCAN", "before_relaxation": {"source": "a guess, made by putting other elements into another crystal's structure, and relaxing or resizing it with learned potentials", "space_group": "P4/nbm", "origin_choice": 2, "cell": {"a": 9.94, "c": 5.09}, "sites": [["Ag", "4e", 0, 0, 0], ["Sr", "2a", 0.25, 0.25, 0], ["P", "8l", 0.5379, 0.25, 0.5], ["O", "8m", 0.1401, 0.8599, 0.3782], ["O", "16n", 0.0374, 0.1921, 0.2743]]}}, "values": {"formation_energy_eV_per_atom": -2.199, "energy_above_hull_meV_per_atom": 0, "cohesive_energy_eV_per_atom": 5.1, "band_gap_eV": 3.23, "gap_is_direct": false, "least_direct_gap_eV": 3.26, "density_g_per_cm3": 4.08, "volume_Å3_per_atom": 13.26, "magnetic_order": "none", "dimensions_of_bonding": 3, "is_polar": false, "nearest_neighbours_Å": {"P–O": 1.49, "Ag–O": 2.4, "Sr–O": 2.59}, "neighbours": {"Ag": "6 O (4 at 2.40 and 2 at 2.76 Å) [AgO₆ octahedron, uneven bonds, angles 85 to 95°]", "Sr": "8 O at 2.59 Å", "P": "4 O (2 at 1.49 and 2 at 1.61 Å)", "O1": "2 P at 1.61 Å (135° apart) and 1 Ag at 2.76 Å", "O2": "1 P at 1.49 Å, 1 Ag at 2.40 Å and 1 Sr at 2.59 Å"}, "shortest_distances_of_other_pairs_Å": {"Ag–Sr": 3.51}, "lowest_mixture_of_other_formulas": [{"formula": "SrAgP3O9", "space_group": "P-1", "share_of_atoms": 0.737, "formation_energy_eV_per_atom": -2.375, "structure_is_by_analogy": true}, {"formula": "AgPO3", "space_group": "P2_1/c", "share_of_atoms": 0.263, "formation_energy_eV_per_atom": -1.708, "structure_is_from": "the Materials Project"}], "energy_above_that_mixture_meV_per_atom": 0}, "notes_on_the_results": {"notes": ["Through its 6 O, Ag shares edges with 2 Sr, and corners with 8 P. Through its 8 O, Sr shares edges with 4 Ag, and corners with 8 P. Through its 4 O, P shares corners with 4 Ag, 2 Sr and 2 P (P–O–P 135°).", "The formation energy is relative to fcc Ag, fcc Sr (ferromagnetic in r²SCAN, unlike the real metal; the moments lower that metal by about 8 meV per Sr atom), black P (measured enthalpies usually start from red P or else from white P, which lies higher) and O₂ molecules.", "The relaxed crystal is itself among the listed phases, one built by analogy with a form of Na₂SrP₄O₁₂.", "No moments survive from a start with parallel spins.", "The band gap is indirect, from Z to Γ. The least direct gap lies at Γ."]}, "run_times": {"relaxation_and_ground_state": ["The learned potential PET-MAD, first guess at the structure, which DFT may not use (38 atoms): 18 s on 4 vCPUs (AMD EPYC).", "r²SCAN single point (38 atoms, 24 k-points, spin-polarised): 34 s on 4 vCPUs (AMD EPYC).", "r²SCAN single point (38 atoms, 72 k-points): 13 s on 16 vCPUs (AMD EPYC).", "r²SCAN relaxation (38 atoms, 24 k-points, 7 steps): 21 s on 16 vCPUs (AMD EPYC).", "r²SCAN single point with band energies, 2 runs (38 atoms, 24 k-points): 11 s (bands at 12 k-points) and 21 s (bands at 39 k-points) on 16 vCPUs (AMD EPYC).", "Together these used 21 vCPU-minutes."]}}